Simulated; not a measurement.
{"reaction": "[Ru(H₂O)₆]²⁺ + C₃H₄N₂ ⇌ [Ru(C₃H₄N₂)(H₂O)₅]²⁺ + H₂O", "what": "Binding of C₃H₄N₂, to give Ru(II) with 1 × pyrazole, at a net charge of +2", "ligand": {"name": "pyrazole", "as_a_neutral_molecule": "C₃H₄N₂", "SMILES_without_its_movable_protons,_and_with_its_donors_numbered": "c1cc[n-:1][n:2]1"}, "about": "An equilibrium in water at 25 °C and infinite dilution, of the sort that decides what wet etches, cleans and polishes dissolve and keep in solution. A complex here has one central atom, and is given in its lowest form found, with whatever number of bound waters that has. Ions and ligands are crossed to fill series, so many of these species would really precipitate, polymerise or react further, or form too slowly to be seen, and none of that is considered.", "series": ["Binding of C₃H₄N₂, to give M(II) with 1 × pyrazole, at a net charge of +2", "Binding of L, with a charge of 0, to give Ru(II) with 1 × L, at a net charge of +2", "Binding of C₃H₄N₂, to give Ru(II) with n × pyrazole, at a net charge of +2"], "method": {"solvent": "There are two models of the water, both inside a continuum. The fuller one gives each solute 12 explicit outer waters, beyond any that are bound to its centre. The other has no outer waters. The continuum has no hydrogen bonds, and hydrates small or highly charged ions too weakly, so without outer waters a reaction that neutralises charge is often too favourable by many powers of ten.", "structures": "The learned potential OrbMol-v2, with a cheap continuum and corrections from DFT, searched the number of bound waters, the donors, the protons' places, the shape and the conformation. The lowest forms were then relaxed in B3LYP-D4 by PySCF, in C-PCM water with SMD's radii, with def2-SVP on H to F, def2-TZVP on heavier atoms (less the main groups' f functions), and diffuse functions on N, chalcogens and halogens. They were ranked by their free energy in ωB97M-V, the main method, less 8 kJ/mol for each bound water, which is our estimate of its gain from outer waters. The lowest was given outer waters, as were any close second and any likely form with one or two more bound waters, which may last only among outer ones. The lowest of those was then taken, by that method and the potential's vibrations, or by DFT's own where those were in doubt. It's used in every method. The model with no outer waters uses the form from which that cluster was begun, which needn't be its own lowest. Except under its clusters, a species is described below as it is with no outer waters.", "outer_waters": "The learned potential searched about 250 arrangements of the outer waters on that form, and B3LYP-D4 relaxed the whole of the likeliest cluster in which the solute keeps its protons and ligands. Its vibrations are from one-sided differences of DFT's forces, less the potential's estimate of their anharmonic error. A solute X has the chemical potential of X(H₂O)₁₂, less that of (H₂O)₁₂ at a twelfth of the liquid's concentration. One minimum so stands for the liquid's many arrangements. Bound waters may come off as it relaxes, which leaves more than 12 outer ones, and those further ones are subtracted at water's own chemical potential. The solute's conformation isn't searched again among the waters, so it may keep an inner hydrogen bond that they would really open. A free ligand, or an ion with only water's ligands, usually has the mean of two or three independent searches. Any CCSD(T) value with outer waters is ωB97M-V's, plus what CCSD(T) changes in the reaction without them, in which each proton is for this counted as H₃O⁺ less H₂O. There is none if a species has another form among the waters.", "free_energies": "All methods share the terms for nuclear motion: a rigid rotor with B3LYP-D4's unscaled harmonic vibrations, from differences of its forces, with Grimme's free-rotor entropy for modes under about 100 cm⁻¹. Small imaginary wavenumbers, which waters' nearly free turns often give, count as real. The terms include the spin's multiplicity and the symmetry number, which for a complex and its clusters is that of its donors on the nearest ideal polyhedron, halved if it's chiral and its ligand isn't. A linear complex has the whole molecule's, if that is larger. Other forms, conformers and orbital degeneracy aren't counted. Solutes are at 1 mol/L, and water is the pure liquid.", "energies": "Final energies are single points by PySCF, in the def2-TZVPD basis with density fitting, in SMD's continuum of water at 25 °C, with SMD18's radii for Br and I and at least 2 Å for each metal. Elements past Kr have def2's scalar-relativistic core potentials, and there is no other relativity, no spin–orbit coupling and no counterpoise correction. The second continuum is C-PCM, with 1.2 times the van der Waals radii (1.32 Å for H, and at least 2.4 Å for metals) and no surface tensions. The values in a vacuum are on the same structures. There most ions with two or more negative charges don't bind their last electrons, which only the basis holds in. CCSD(T) is a composite estimate of its basis limit in a vacuum, with ωB97M-V's solvation energy added: Hartree–Fock in quadruple zeta, MP2's correlation extrapolated from triple and quadruple zeta (both by PySCF), and Psi4's DLPNO-CCSD(T) less its local MP2 in triple zeta, with its normal cut-offs, but for a tight one on pairs and looser ones on triples. The bases are jun-cc-pV(n+d)Z for H, B to F and Al to Cl, cc-pwCVnZ for the d block, and aug-cc-pwCVnZ less its highest diffuse shell for the heavier p block, with core potentials from Cu on. The d block's outer cores and the heavier p block's d shells are correlated, and other cores are frozen. On 14 small reactions of ours, the local approximation was 0.014 eV (0.6% of their mean size) from canonical CCSD(T) on average, and at most 0.04 eV (3%), and bound every complex a little too weakly. ", "water": "With outer waters, a water molecule's chemical potential is the step from (H₂O)₁₂ to (H₂O)₁₃, by the means of about 16 searches of each. Without them, it's that of one molecule in the continuum, at 55.34 mol/L.", "properties": "Charges, spins and Wiberg's bond orders are of ωB97M-V's orbitals in SMD, in intrinsic atomic orbitals that are built on the free atoms' Hartree–Fock orbitals. The frontier levels are that calculation's too, where the lowest empty one is often a diffuse state, and the dipole is about the centre of mass.", "tests": "Of 464 species that were searched again with twice the starts, 13 came out over 14 kJ/mol lower with outer waters, which is 2.5 powers of ten in a constant, and 13 as much higher. The largest fall was 25 kJ/mol. Of 925 searches of outer waters on ions that had several, 1 ended over 25 kJ/mol above their middle one, or the lower of two. Such a stray is left out, but wouldn't be noticed in a complex with a ligand, which nearly always has only one. In 189 reactions with no outer waters, ωB97M-V/def2-QZVPPD was 2.9 kJ/mol from the main method on average (4.2% of their free energies' mean size). In 189 reactions with no outer waters, ωB97M-V by Psi4 was 0.9 kJ/mol from the main method on average (1.3% of their free energies' mean size).", "runs": "The runs below include those on rival forms, whose warnings needn't apply to the forms that are used."}, "doubts": ["Some of these results are doubtful; see the notes after them."], "results": [{"model": "with 12 outer waters", "equation": "[Ru(H₂O)₆]²⁺ + C₃H₄N₂ ⇌ [Ru(C₃H₄N₂)(H₂O)₅]²⁺ + H₂O", "known_error": "Against 553 binding constants that were measured, or follow from measured constants, ωB97M-V's values with 12 outer waters were 2.5 powers of ten off on average (50% of their mean size), with a mean error of +1.8. The other methods' average misses were: PBE0-D3(BJ) 3.3, r²SCAN-D4 2.9, CCSD(T) 2.5 (on 131). Between like-charged cases that differ only in the ion or the ligand, the 2741 changes were off by 67% of their measured mean size, and 92% of the 1754 of a power of ten or more had the right sign. Within one oxidation state, the 2708 changes were off by 67% of their measured mean size, and 92% of the 1736 of a power of ten or more had the right sign. The check of ωB97M-V, whose marks were 2 powers of ten, 50% and 85%, was missed. For the 270 with a ligand that we class, like this one, as binding by one donor, the mean error was +0.3, with a standard deviation of 1.9. For the 78 with this case's charges, the mean error was +2.4, with a standard deviation of 1.8. Too few have this ion or this ligand to give an error for those.", "scatter": "Independent searches of one solute's outer waters scatter by about 6 kJ/mol, which here is a standard deviation of about 1.3 in the value.", "log₁₀ K of binding": {"ωB97M-V": 8.9, "PBE0-D3(BJ)": 9.9, "r²SCAN-D4": 11.5, "CCSD(T)": 9.7}, "agreement": "The 4 methods agree in sign, and span 2.6, or 29% of ωB97M-V's value. They share the structures and the model of the water, whose errors aren't in that spread."}, {"model": "with no outer waters", "equation": "[Ru(H₂O)₆]²⁺ + C₃H₄N₂ ⇌ [Ru(C₃H₄N₂)(H₂O)₅]²⁺ + H₂O", "known_error": "Against 553 binding constants that were measured, or follow from measured constants, ωB97M-V's values with no outer waters were 9.3 powers of ten off on average (185% of their mean size), with a mean error of +9.3. The other methods' average misses were: PBE0-D3(BJ) 10.0, r²SCAN-D4 10.1, LC-ωPBE-D3(BJ) 10.4, CCSD(T) 9.1 (on 188). Between like-charged cases that differ only in the ion or the ligand, the 2741 changes were off by 121% of their measured mean size, and 93% of the 1754 of a power of ten or more had the right sign. Within one oxidation state, the 2708 changes were off by 120% of their measured mean size, and 93% of the 1736 of a power of ten or more had the right sign. The check of ωB97M-V, whose marks were 2 powers of ten, 50% and 85%, was missed. For the 270 with a ligand that we class, like this one, as binding by one donor, the mean error was +6.9, with a standard deviation of 5.1. For the 78 with this case's charges, the mean error was +4.3, with a standard deviation of 3.5. Too few have this ion or this ligand to give an error for those.", "log₁₀ K of binding": {"ωB97M-V": 8.0, "PBE0-D3(BJ)": 10.4, "r²SCAN-D4": 11.0, "LC-ωPBE-D3(BJ)": 9.7, "CCSD(T)": 8.9}, "agreement": "The 5 methods agree in sign, and span 3.0, or 38% of ωB97M-V's value. They share the structures and the model of the water, whose errors aren't in that spread.", "in_another_continuum": {"ωB97M-V in C-PCM": 8.2}}], "free_energy's_parts_kJ_per_mol": {"ωB97M-V energy in a vacuum": -123.8, "ωB97M-V SMD solvation": 59.9, "B3LYP-D4 nuclear motion, with spin and symmetry": 18.2, "total with no outer waters": -45.8, "ωB97M-V change to the model with outer waters": -4.8, "total with 12 outer waters": -50.6}, "species": [{"species": "[Ru(H₂O)₆]²⁺", "spin": "singlet", "spins_tried": ["singlet"], "coordination_number": 6, "shape": "octahedral", "bonds_to_the_centre": [{"donor": "H₂O", "B3LYP-D4_lengths_Å": [2.135, 2.136, 2.136, 2.136, 2.136, 2.136], "ωB97M-V_bond_orders": [0.29, 0.29, 0.29, 0.29, 0.29, 0.29]}], "ωB97M-V_charges_e": {"Ru": 0.95, "H₂O, on average": 0.18}, "most_positive_proton": {"on": "O", "ωB97M-V_charge_e": 0.436, "B3LYP-D4_bond_length_Å": 0.972}, "ωB97M-V_levels_eV": {"highest filled": -8.436, "lowest empty": 0.302}, "ωB97M-V_dipole_D": 0.05, "ωB97M-V_SMD_solvation_energy_kJ_per_mol": -910.0, "CCSD_T1_diagnostic": 0.0131, "B3LYP-D4_zero_point_energy_kJ_per_mol": 397.6, "B3LYP-D4_symmetric_stretch_of_the_bonds_to_the_centre_cm⁻¹": 395, "symmetry_number": 24, "searched": {"relaxations by the learned potential": 264, "constitutions ranked by DFT": 4, "forms that DFT began to relax": 5}, "its_clusters_with_outer_waters": [{"hydrogen_bonds_given_to_the_outer_waters": 12, "hydrogen_bonds_taken_from_them": 4, "ωB97M-V_charge_on_them_e": 0.64, "B3LYP-D4_bonds_to_the_centre_Å": {"H₂O": [2.15, 2.151, 2.154, 2.156, 2.156, 2.159]}, "ωB97M-V_chemical_potential_less_that_with_no_outer_waters_kJ_per_mol": -32.8}, {"hydrogen_bonds_given_to_the_outer_waters": 12, "hydrogen_bonds_taken_from_them": 5, "ωB97M-V_charge_on_them_e": 0.59, "B3LYP-D4_bonds_to_the_centre_Å": {"H₂O": [2.145, 2.152, 2.152, 2.159, 2.161, 2.165]}, "ωB97M-V_chemical_potential_less_that_with_no_outer_waters_kJ_per_mol": -34.3}, {"hydrogen_bonds_given_to_the_outer_waters": 12, "hydrogen_bonds_taken_from_them": 5, "ωB97M-V_charge_on_them_e": 0.61, "B3LYP-D4_bonds_to_the_centre_Å": {"H₂O": [2.147, 2.152, 2.154, 2.155, 2.155, 2.16]}, "ωB97M-V_chemical_potential_less_that_with_no_outer_waters_kJ_per_mol": -34.3}]}, {"species": "C₃H₄N₂", "spin": "singlet", "the_ligands'_movable_protons_are_on": {"ring N": 1}, "most_positive_proton": {"on": "N", "ωB97M-V_charge_e": 0.366, "B3LYP-D4_bond_length_Å": 1.018}, "ωB97M-V_most_negative_donor's_charge_e": -0.34, "ωB97M-V_levels_eV": {"highest filled": -9.419, "lowest empty": 1.356}, "ωB97M-V_dipole_D": 3.29, "ωB97M-V_SMD_solvation_energy_kJ_per_mol": -28.4, "CCSD_T1_diagnostic": 0.012, "B3LYP-D4_zero_point_energy_kJ_per_mol": 186.8, "symmetry_number": 1, "searched": {"relaxations by the learned potential": 132, "constitutions ranked by DFT": 1, "forms that DFT began to relax": 1}, "its_clusters_with_outer_waters": [{"hydrogen_bonds_given_to_the_outer_waters": 1, "hydrogen_bonds_taken_from_them": 2, "ωB97M-V_charge_on_them_e": -0.06, "ωB97M-V_chemical_potential_less_that_with_no_outer_waters_kJ_per_mol": 16.0}, {"hydrogen_bonds_given_to_the_outer_waters": 1, "hydrogen_bonds_taken_from_them": 2, "ωB97M-V_charge_on_them_e": -0.07, "ωB97M-V_chemical_potential_less_that_with_no_outer_waters_kJ_per_mol": 16.1}, {"hydrogen_bonds_given_to_the_outer_waters": 1, "hydrogen_bonds_taken_from_them": 2, "ωB97M-V_charge_on_them_e": -0.06, "ωB97M-V_chemical_potential_less_that_with_no_outer_waters_kJ_per_mol": 13.5}]}, {"species": "[Ru(C₃H₄N₂)(H₂O)₅]²⁺", "spin": "singlet", "spins_tried": ["singlet"], "coordination_number": 6, "shape": "octahedral", "opposite_each_other": ["H₂O and H₂O", "H₂O and H₂O", "H₂O and ring N of C₃H₄N₂"], "bonds_to_the_centre": [{"donor": "ring N of C₃H₄N₂", "B3LYP-D4_lengths_Å": [2.029], "ωB97M-V_bond_orders": [0.47]}, {"donor": "H₂O", "B3LYP-D4_lengths_Å": [2.134, 2.137, 2.138, 2.139, 2.175], "ωB97M-V_bond_orders": [0.29, 0.29, 0.29, 0.29, 0.24]}], "ωB97M-V_charges_e": {"Ru": 0.91, "C₃H₄N₂": 0.23, "H₂O, on average": 0.17}, "the_ligands'_movable_protons_are_on": {"ring N": 1}, "most_positive_proton": {"on": "O", "ωB97M-V_charge_e": 0.437, "B3LYP-D4_bond_length_Å": 0.972}, "ωB97M-V_levels_eV": {"highest filled": -8.144, "lowest empty": 0.381}, "ωB97M-V_dipole_D": 9.28, "ωB97M-V_SMD_solvation_energy_kJ_per_mol": -847.7, "CCSD_T1_diagnostic": 0.0141, "B3LYP-D4_zero_point_energy_kJ_per_mol": 525.9, "symmetry_number": 4, "searched": {"relaxations by the learned potential": 528, "constitutions ranked by DFT": 15, "forms that DFT began to relax": 5}, "B3LYP-D4_harmonic_wavenumbers_cm⁻¹": "29 74 82 100 106 110 115 128 131 134 143 170 170 176 189 243 265 281 362 379 390 394 398 516 550 555 570 579 580 632 649 687 704 707 718 748 768 868 920 921 962 1052 1067 1138 1188 1287 1394 1452 1508 1562 1594 1595 1600 1608 1610 3261 3270 3281 3591 3727 3727 3732 3733 3737 3797 3799 3801 3802 3808", "B3LYP-D4_atoms_Å": "Ru 0.000 0.000 0.000; C -0.091 -3.424 -2.384; C 0.886 -2.764 -3.116; C 1.077 -1.537 -2.449; N 0.269 -1.460 -1.382; N -0.430 -2.613 -1.357; H -0.566 -4.395 -2.511; H 1.394 -3.118 -4.009; H 1.753 -0.717 -2.681; O -0.859 1.253 -1.498; O 0.851 -1.228 1.530; O -1.943 -0.796 0.396; O 1.938 0.801 -0.418; O -0.308 1.602 1.439; H -0.427 1.182 -2.366; H 2.202 1.510 0.191; H -2.646 -0.379 -0.131; H -1.105 1.492 1.985; H 0.565 -0.976 2.424; H -1.139 -2.753 -0.640; H 0.418 1.720 2.073; H -2.229 -0.710 1.321; H -0.825 2.199 -1.275; H 0.641 -2.174 1.456; H 2.653 0.145 -0.367", "its_clusters_with_outer_waters": [{"hydrogen_bonds_given_to_the_outer_waters": 11, "hydrogen_bonds_taken_from_them": 5, "ωB97M-V_charge_on_them_e": 0.52, "B3LYP-D4_bonds_to_the_centre_Å": {"ring N of C₃H₄N₂": [2.028], "H₂O": [2.148, 2.152, 2.158, 2.159, 2.193]}, "ωB97M-V_chemical_potential_less_that_with_no_outer_waters_kJ_per_mol": -32.5}], "the_first_cluster's_B3LYP-D4_atoms_Å": "Ru 0.000 0.000 0.000; C -0.172 -2.892 -3.025; C 1.035 -3.298 -2.470; C 1.265 -2.402 -1.406; N 0.261 -1.518 -1.320; N -0.601 -1.829 -2.309; H -0.751 -3.270 -3.865; H 1.664 -4.125 -2.788; H 2.093 -2.357 -0.703; O -0.253 1.368 -1.650; O 0.273 -1.372 1.635; O -2.127 -0.354 0.098; O 2.111 0.380 -0.129; O -0.250 1.635 1.440; H 0.517 1.234 -2.260; H 2.311 1.347 0.003; H -2.543 -0.096 -0.767; H -1.084 1.518 1.955; H -0.416 -1.278 2.337; H -1.434 -1.248 -2.465; H 0.501 1.705 2.084; H -2.529 0.202 0.806; H -0.192 2.302 -1.331; H 0.174 -2.320 1.346; H 2.574 -0.069 0.620; O -2.778 -2.815 1.122; H -2.637 -1.973 0.625; H -3.662 -3.131 0.884; O 2.837 -0.671 2.248; H 3.492 -1.329 2.581; H 1.959 -1.113 2.215; O 2.018 0.639 -2.934; H 2.331 0.402 -2.036; H 2.623 1.333 -3.237; O 2.020 1.838 2.901; H 2.422 0.937 2.826; H 2.076 2.090 3.834; O -2.634 0.239 -2.427; H -1.896 0.884 -2.397; H -3.381 0.655 -2.919; O -4.769 1.294 -3.799; H -4.544 1.570 -4.702; H -5.154 2.087 -3.392; O -1.886 -1.449 3.342; H -2.340 -2.076 2.731; H -1.863 -1.877 4.211; O 2.655 2.970 0.412; H 2.518 2.791 1.367; H 1.832 3.421 0.130; O -0.296 -3.944 1.000; H -0.043 -4.153 0.087; H -1.254 -3.712 0.955; O -2.665 0.964 2.425; H -2.522 0.148 2.963; H -3.394 1.455 2.832; O 4.743 -2.426 3.187; H 5.114 -2.994 2.493; H 4.404 -3.047 3.851; O 0.019 3.685 -0.290; H -0.550 4.469 -0.264; H -0.237 3.117 0.477"}], "notes_on_the_results": {"doubts": ["[Ru(H₂O)₆]²⁺: In a cluster with outer waters: It has an imaginary wavenumber of 140i cm⁻¹, which was counted as real, so it may not be a minimum."]}, "run_times": ["a search by a learned potential (OrbMol-v2, with a cheap continuum), with single points by B3LYP-D4 in C-PCM water in PySCF, 4 runs (3 to 25 atoms): 18 to 425 s each on 8 vCPUs (AMD EPYC).", "relaxation of the likeliest forms by B3LYP-D4 in C-PCM water, in PySCF, 2 runs (19 to 25 atoms): 277 to 729 s each on 8 vCPUs (AMD EPYC).", "a search by a learned potential (OrbMol-v2, with a cheap continuum), with single points and forces by B3LYP-D4 in C-PCM water in PySCF, 3 runs (19 to 25 atoms): 185 to 499 s each on 8 vCPUs (AMD EPYC, Intel Xeon).", "relaxation of the likeliest forms by B3LYP-D4 in C-PCM water, in PySCF, 2 runs (3 to 9 atoms): 17 to 26 s each on 4 vCPUs (AMD EPYC).", "vibrations by B3LYP-D4 in C-PCM water, in PySCF, 2 runs (3 to 9 atoms): 5 to 80 s each on 4 vCPUs (AMD EPYC, Intel Xeon).", "def2-TZVPD single points in PySCF, in four functionals in SMD water, and in ωB97M-V also in C-PCM and a vacuum, 9 runs (3 to 25 atoms): 11 to 1,045 s each on 4 vCPUs (AMD EPYC, Intel Xeon).", "vibrations by B3LYP-D4 in C-PCM water, in PySCF, 2 runs (19 to 25 atoms): 309 to 642 s each on 16 vCPUs (Intel Xeon).", "a search of outer waters by a learned potential (OrbMol-v2, with a cheap continuum), 7 runs (45 to 61 atoms): 702 to 1,328 s each on 32 vCPUs (AMD EPYC, Intel Xeon).", "relaxation with outer waters by B3LYP-D4 in C-PCM water, in PySCF, 7 runs (45 to 61 atoms): 387 to 1,029 s each on 16 vCPUs (AMD EPYC, Intel Xeon).", "vibrations with outer waters by B3LYP-D4 in C-PCM water, in PySCF, 12 runs (45 to 61 atoms): 1,292 to 2,302 s each on 32 vCPUs (AMD EPYC, Intel Xeon).", "def2-TZVPD single points in PySCF, in three functionals in SMD water, 6 runs (45 to 55 atoms): 629 to 1,195 s each on 16 vCPUs (AMD EPYC, Intel Xeon).", "def2-TZVPD single points in PySCF, in three functionals in SMD water (61 atoms): 1,459 s on 32 vCPUs (AMD EPYC)."]}